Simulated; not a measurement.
{"material": "amorphous Ti₀.₈La₀.₂O₁.₉ on monolayer MoS₂", "family": "amorphous insulators on monolayer channels", "design": {"channel": "MoS2", "host": "Ti", "guest": "La", "share": 0.2, "nitrogen": 0}, "what": "one periodic stack of amorphous Ti₀.₈La₀.₂O₁.₉ and monolayer MoS₂, with two interfaces", "formula": "La8Mo12Ti32H8O80S24", "method": "A stack is periodic, with one perfect trigonal prismatic sheet of 12 formula units between the two faces of a film of the insulator. The film was melted and quenched alone by the learned potential PET-MAD, with every mass set to 25 u, and four hydrogens on each face, which extra anions balance (two H₂O in an oxide). Restraints kept it within 21 Å, the anions apart, and each hydrogen on an anion near its face. That potential, with D3's dispersion, laid the sheet on the film and set the stack's height. Then r²SCAN+rVV10 relaxed its atoms for up to about eight steps at Γ, and r²SCAN at one other k-point lined up the sheet and the film's middle by the potentials at their atoms. The insulator's edges are medians over 6 cells of the glass alone, which PET-MAD quenched and r²SCAN relaxed. They are from PBE0 with 1/ε∞ of exact exchange, in one snapshot of PET-MAD's zero-point and 300 K vibrations. The sheet is cut from the 2H crystal, as r²SCAN+rVV10 relaxes that. Its edges are the free sheet's in HSE06, each moved as spin–orbit coupling moves r²SCAN's. The code is our DFT code, but for the crystal, the spin–orbit shifts and the glass's ε∞, which are VASP's.", "check_against_measurements": {"summary": "This method failed its check, against 20 barriers for holes by photoemission on MoS₂ and WS₂ of one or more layers. A change of insulator was 1.31 eV off (root mean square), where 0.5 was allowed and predicting no change gives 1.28. The values were 1.0 eV off, and the worst, one each of TiO₂ and ZnO, 2.5 eV. Three changes of channel on silica were 0.95 eV off, against 0.57. Six conduction edges by internal photoemission were from 0.4 eV too low to 1.4 eV too high. These figures are from before hydrogen was tethered to the anions in the melt. The channel's gap, which the barrier for electrons subtracts, is unchecked, as are the density, the permittivity and the bonds.", "properties": {}}, "caveats": ["The barriers rest on the dipoles of the film's faces, which the potential and the assumed amount of hydrogen set, and the standard errors leave that out. The potential feels no long-range field, and nothing keeps a film unpolarised. So a stack's barriers are for the film's middle, between faces whose own can differ by 2 eV. An insulator that is grown on a sheet may meet it quite differently, and its screening of the sheet's gap isn't included.", "A stack has a gap if r²SCAN gives it over 0.3 eV at its one k-point. The others are averaged in, and the mean is unsound if they are the majority.", "By our own rule, a cell is partly crystallised if its cations' strongest Bragg peak is over half a perfect crystal's. Glassy ones have 0.15 to 0.4 of it, and some lie between.", "The hybrid's gaps of these glasses can miss those of real films by about 2 eV either way. Silica's is 9.9 eV against a measured 8.9 (Afanas'ev and Stesmans, 2000).", "The quick quench leaves defects in some films, such as molecules of water, or silicon with under four anions."], "against_photoemission": "This very pair wasn't compared. In the check's TiO₂ on monolayer MoS₂, the barrier for holes is within 0.1 eV of one group's measured value. In the check's TiO₂ on multilayer MoS₂, the barrier for holes is 2.49 eV above one group's measured value. Those two groups' measurements conflict by about 2.5 eV, once the calculated change with thickness is allowed for. This design may miss by another amount.", "this_stack": {"electron_barrier_ev": 1.355, "hole_barrier_ev": 1.387, "r2scan_gap_at_one_k_point_ev": 2.13}, "mean_of_all_stacks": {"electron_barrier_ev": 1.113, "hole_barrier_ev": 1.63, "percent_with_a_gap": 100.0}, "partly_crystallised": false, "strongest_bragg_peak_of_the_cations": 0.221, "closest_pair_across_without_hydrogen": {"atoms": "S–O", "angstrom": 3.07}, "hydrogens_on_no_anion": 0, "oxygens_with_two_or_more_hydrogens": 1, "quench_ps": 14.4, "structure_from_learned_potential": {"lattice_angstrom": [[11.0, 0.0, 0.0], [-5.5, 9.526, 0.0], [0.0, 0.0, 24.958]], "sites_fractional": [["Mo", 0.181, 0.6693, 0.0627], ["S", 0.8484, 0.3368, 0.9999], ["S", 0.8468, 0.3354, 0.1246], ["Mo", 0.3493, 0.003, 0.0622], ["S", 0.0148, 0.6692, 0.0002], ["S", 0.0143, 0.6693, 0.1249], ["Mo", 0.182, 0.1695, 0.0627], ["S", 0.8488, 0.8361, 0.0001], ["S", 0.8498, 0.8381, 0.125], ["Mo", 0.3489, 0.5026, 0.0629], ["S", 0.0161, 0.1695, 0.0003], ["S", 0.0135, 0.1687, 0.1245], ["Mo", 0.516, 0.8366, 0.0622], ["S", 0.1808, 0.502, 0.0011], ["S", 0.1806, 0.5025, 0.1249], ["Mo", 0.5159, 0.3364, 0.0622], ["S", 0.1821, 0.0035, 0.0005], ["S", 0.1823, 0.0021, 0.1245], ["Mo", 0.6833, 0.6699, 0.063], ["S", 0.3488, 0.3367, 0.0003], ["S", 0.3499, 0.336, 0.1243], ["Mo", 0.8488, 0.003, 0.062], ["S", 0.5168, 0.6693, 0.0015], ["S", 0.5162, 0.6709, 0.125], ["Mo", 0.6818, 0.1699, 0.0618], ["S", 0.348, 0.8351, 0.0001], ["S", 0.3495, 0.8368, 0.1245], ["Mo", 0.8481, 0.5025, 0.0625], ["S", 0.5152, 0.1701, 0.9997], ["S", 0.5159, 0.17, 0.1243], ["Mo", 0.015, 0.8357, 0.0624], ["S", 0.6822, 0.5036, 0.0002], ["S", 0.6819, 0.5022, 0.125], ["Mo", 0.0134, 0.3348, 0.0626], ["S", 0.6822, 0.0032, 0.9993], ["S", 0.6826, 0.0041, 0.124], ["La", 0.589, 0.7485, 0.4041], ["Ti", 0.9501, 0.1616, 0.3151], ["Ti", 0.9406, 0.9037, 0.3196], ["O", 0.1514, 0.341, 0.6492], ["O", 0.9586, 0.7848, 0.6829], ["O", 0.1403, 0.3157, 0.308], ["O", 0.6325, 0.8475, 0.5398], ["O", 0.9765, 0.0189, 0.6883], ["O", 0.4146, 0.4276, 0.7371], ["Ti", 0.4344, 0.1516, 0.4701], ["O", 0.4381, 0.7027, 0.8033], ["O", 0.2219, 0.2439, 0.8594], ["O", 0.2288, 0.3322, 0.4247], ["O", 0.9244, 0.2109, 0.8812], ["O", 0.5723, 0.9652, 0.4128], ["Ti", 0.1407, 0.8257, 0.4301], ["Ti", 0.0193, 0.5229, 0.4648], ["O", 0.8582, 0.4379, 0.5148], ["O", 0.4636, 0.5687, 0.4759], ["O", 0.0474, 0.0713, 0.3544], ["O", 0.1471, 0.9344, 0.8798], ["O", 0.4529, 0.2571, 0.403], ["O", 0.9626, 0.6648, 0.4554], ["O", 0.1351, 0.7671, 0.5544], ["O", 0.6461, 0.3561, 0.7676], ["Ti", 0.1384, 0.9284, 0.5461], ["Ti", 0.1228, 0.3513, 0.5687], ["Ti", 0.2462, 0.594, 0.7916], ["O", 0.0283, 0.8339, 0.3768], ["O", 0.3403, 0.9769, 0.429], ["O", 0.2324, 0.798, 0.2525], ["O", 0.2087, 0.776, 0.3616], ["O", 0.9087, 0.3024, 0.6907], ["La", 0.2186, 0.5295, 0.3573], ["Ti", 0.6638, 0.2021, 0.7571], ["O", 0.934, 0.8316, 0.5604], ["O", 0.4659, 0.0587, 0.3218], ["O", 0.4331, 0.3173, 0.4986], ["Ti", 0.0569, 0.7397, 0.7417], ["O", 0.8733, 0.2659, 0.2936], ["Ti", 0.1319, 0.9852, 0.682], ["Ti", 0.0705, 0.2411, 0.8298], ["O", 0.4607, 0.8357, 0.6292], ["O", 0.5472, 0.0443, 0.7924], ["Ti", 0.825, 0.6672, 0.4057], ["Ti", 0.6362, 0.922, 0.606], ["O", 0.8505, 0.1139, 0.3818], ["O", 0.9102, 0.2734, 0.5835], ["O", 0.6122, 0.1871, 0.4803], ["O", 0.177, 0.1636, 0.2221], ["O", 0.3482, 0.0535, 0.5332], ["O", 0.4641, 0.3787, 0.6063], ["O", 0.993, 0.4347, 0.403], ["Ti", 0.4097, 0.9134, 0.3678], ["Ti", 0.419, 0.4173, 0.4255], ["O", 0.1097, 0.2061, 0.5384], ["O", 0.4278, 0.7681, 0.3442], ["O", 0.2239, 0.8743, 0.6912], ["O", 0.24, 0.5419, 0.7224], ["O", 0.6753, 0.5932, 0.5493], ["O", 0.6448, 0.0995, 0.5805], ["Ti", 0.7597, 0.7776, 0.5321], ["Ti", 0.8446, 0.3999, 0.3247], ["Ti", 0.0385, 0.9169, 0.8228], ["O", 0.8197, 0.1817, 0.7767], ["La", 0.3064, 0.6887, 0.5425], ["O", 0.8834, 0.0046, 0.2757], ["Ti", 0.7731, 0.2302, 0.6371], ["O", 0.5898, 0.1395, 0.6902], ["La", 0.4462, 0.177, 0.6159], ["O", 0.7607, 0.927, 0.7468], ["Ti", 0.0517, 0.7118, 0.3153], ["O", 0.1063, 0.5507, 0.6143], ["O", 0.6533, 0.5415, 0.4177], ["O", 0.9602, 0.0337, 0.8299], ["O", 0.7788, 0.7772, 0.3542], ["La", 0.8979, 0.5981, 0.5914], ["O", 0.0016, 0.571, 0.7111], ["O", 0.1181, 0.959, 0.4734], ["Ti", 0.2451, 0.3161, 0.7059], ["O", 0.2021, 0.688, 0.4561], ["O", 0.3559, 0.5541, 0.9037], ["O", 0.0391, 0.5441, 0.2973], ["Ti", 0.5876, 0.4863, 0.7649], ["O", 0.7624, 0.0532, 0.66], ["Ti", 0.8874, 0.1097, 0.7181], ["O", 0.8414, 0.1763, 0.4802], ["Ti", 0.5073, 0.6396, 0.8597], ["O", 0.6842, 0.3645, 0.2919], ["O", 0.2787, 0.1755, 0.6919], ["O", 0.708, 0.2699, 0.3782], ["O", 0.6986, 0.6458, 0.7287], ["La", 0.4184, 0.8784, 0.721], ["La", 0.0368, 0.1262, 0.447], ["Ti", 0.5305, 0.2475, 0.3345], ["O", 0.3583, 0.4829, 0.2373], ["O", 0.4038, 0.2772, 0.2988], ["Ti", 0.472, 0.4659, 0.5444], ["O", 0.7994, 0.8072, 0.462], ["O", 0.5594, 0.5178, 0.8339], ["O", 0.0895, 0.2398, 0.7533], ["O", 0.875, 0.5844, 0.3494], ["Ti", 0.0806, 0.4731, 0.6774], ["O", 0.1376, 0.4374, 0.8311], ["O", 0.7238, 0.3558, 0.6137], ["O", 0.1106, 0.4623, 0.5123], ["O", 0.0094, 0.8218, 0.2731], ["Ti", 0.7744, 0.2495, 0.5281], ["Ti", 0.802, 0.8172, 0.6956], ["La", 0.7242, 0.9942, 0.8402], ["O", 0.4293, 0.5261, 0.3686], ["O", 0.2085, 0.7338, 0.7816], ["O", 0.9475, 0.7328, 0.7994], ["Ti", 0.2754, 0.3079, 0.2673], ["O", 0.716, 0.8075, 0.6341], ["O", 0.6501, 0.7907, 0.8852], ["O", 0.323, 0.4941, 0.5679], ["Ti", 0.7223, 0.141, 0.4183], ["O", 0.1365, 0.9645, 0.7628], ["O", 0.1817, 0.0205, 0.6118], ["H", 0.3154, 0.507, 0.2086], ["H", 0.3115, 0.7859, 0.2609], ["H", 0.2717, 0.8978, 0.2475], ["H", 0.102, 0.0685, 0.2271], ["H", 0.2598, 0.4939, 0.8922], ["H", 0.2069, 0.0269, 0.8943], ["H", 0.3162, 0.3228, 0.8616], ["H", 0.9264, 0.294, 0.8946]]}, "structure_after_r2scan": {"lattice_angstrom": [[11.0, 0.0, 0.0], [-5.5, 9.526, 0.0], [0.0, 0.0, 24.958]], "sites_fractional": [["Mo", 0.2013, 0.6762, 0.0664], ["S", 0.8686, 0.3427, 0.0036], ["S", 0.8675, 0.342, 0.1289], ["Mo", 0.3687, 0.0091, 0.0663], ["S", 0.0349, 0.6757, 0.0035], ["S", 0.0345, 0.6759, 0.129], ["Mo", 0.2016, 0.1759, 0.0673], ["S", 0.8678, 0.8416, 0.0032], ["S", 0.8686, 0.843, 0.1287], ["Mo", 0.3684, 0.5087, 0.0671], ["S", 0.0364, 0.1762, 0.0038], ["S", 0.0326, 0.1747, 0.1285], ["Mo", 0.5349, 0.8421, 0.0661], ["S", 0.2018, 0.509, 0.0044], ["S", 0.2005, 0.5092, 0.1291], ["Mo", 0.5352, 0.3426, 0.0669], ["S", 0.2021, 0.0105, 0.0043], ["S", 0.2013, 0.0075, 0.1288], ["Mo", 0.7018, 0.6757, 0.0665], ["S", 0.3681, 0.3419, 0.0047], ["S", 0.3689, 0.3424, 0.1298], ["Mo", 0.8679, 0.0087, 0.0656], ["S", 0.5339, 0.674, 0.0045], ["S", 0.5359, 0.6767, 0.1293], ["Mo", 0.7016, 0.1756, 0.066], ["S", 0.368, 0.8422, 0.0035], ["S", 0.3689, 0.8424, 0.1287], ["Mo", 0.8684, 0.5092, 0.0663], ["S", 0.5348, 0.1763, 0.0038], ["S", 0.5355, 0.1754, 0.129], ["Mo", 0.0346, 0.8421, 0.066], ["S", 0.7011, 0.5089, 0.0039], ["S", 0.7023, 0.5096, 0.1293], ["Mo", 0.0341, 0.3418, 0.0663], ["S", 0.7009, 0.0086, 0.003], ["S", 0.7019, 0.009, 0.1285], ["La", 0.5783, 0.7459, 0.4119], ["Ti", 0.9494, 0.1693, 0.3183], ["Ti", 0.9253, 0.907, 0.319], ["O", 0.1249, 0.3224, 0.6499], ["O", 0.9566, 0.7797, 0.6787], ["O", 0.1453, 0.3136, 0.3136], ["O", 0.6125, 0.8281, 0.535], ["O", 0.9709, 0.0091, 0.6856], ["O", 0.4052, 0.4195, 0.7412], ["Ti", 0.4278, 0.1492, 0.4704], ["O", 0.4223, 0.6824, 0.8039], ["O", 0.1807, 0.2277, 0.8615], ["O", 0.2286, 0.2964, 0.4353], ["O", 0.8922, 0.1851, 0.8812], ["O", 0.5662, 0.9666, 0.4162], ["Ti", 0.141, 0.829, 0.4262], ["Ti", 0.0331, 0.5299, 0.4595], ["O", 0.869, 0.4502, 0.5102], ["O", 0.4541, 0.5609, 0.4824], ["O", 0.0355, 0.0694, 0.3558], ["O", 0.1243, 0.9246, 0.8794], ["O", 0.4595, 0.2656, 0.4075], ["O", 0.9693, 0.6673, 0.4505], ["O", 0.1365, 0.7551, 0.5535], ["O", 0.649, 0.3504, 0.7592], ["Ti", 0.1394, 0.9166, 0.5451], ["Ti", 0.1123, 0.3445, 0.5685], ["Ti", 0.2301, 0.5789, 0.7902], ["O", 0.0281, 0.8421, 0.374], ["O", 0.3377, 0.9827, 0.4257], ["O", 0.2237, 0.8349, 0.2488], ["O", 0.211, 0.7838, 0.3563], ["O", 0.8728, 0.2931, 0.6919], ["La", 0.2269, 0.5572, 0.3382], ["Ti", 0.6767, 0.2045, 0.7471], ["O", 0.9358, 0.8176, 0.5592], ["O", 0.4751, 0.0708, 0.3231], ["O", 0.4341, 0.3075, 0.5107], ["Ti", 0.0518, 0.734, 0.7383], ["O", 0.8865, 0.2838, 0.2944], ["Ti", 0.1309, 0.9829, 0.6805], ["Ti", 0.0387, 0.2284, 0.8273], ["O", 0.4579, 0.823, 0.6279], ["O", 0.5545, 0.0437, 0.7826], ["Ti", 0.8218, 0.674, 0.4066], ["Ti", 0.6292, 0.915, 0.6], ["O", 0.8427, 0.1159, 0.3823], ["O", 0.9054, 0.2758, 0.5822], ["O", 0.6079, 0.1924, 0.4804], ["O", 0.1848, 0.1605, 0.2295], ["O", 0.3448, 0.0372, 0.5319], ["O", 0.4733, 0.3946, 0.6151], ["O", 0.0072, 0.451, 0.395], ["Ti", 0.4137, 0.9203, 0.3666], ["Ti", 0.4095, 0.4131, 0.4298], ["O", 0.0926, 0.1942, 0.5404], ["O", 0.44, 0.7807, 0.3421], ["O", 0.218, 0.8673, 0.6898], ["O", 0.2235, 0.5208, 0.7214], ["O", 0.6759, 0.5876, 0.549], ["O", 0.6379, 0.0824, 0.5756], ["Ti", 0.7571, 0.771, 0.536], ["Ti", 0.8516, 0.4127, 0.3262], ["Ti", 0.0242, 0.9082, 0.8193], ["O", 0.8245, 0.1691, 0.7758], ["La", 0.311, 0.6781, 0.5397], ["O", 0.8809, 0.0176, 0.2751], ["Ti", 0.7581, 0.2138, 0.6315], ["O", 0.583, 0.1362, 0.6825], ["La", 0.4405, 0.1825, 0.6098], ["O", 0.7446, 0.9095, 0.7382], ["Ti", 0.0456, 0.7257, 0.3125], ["O", 0.0991, 0.539, 0.6143], ["O", 0.6503, 0.5485, 0.4189], ["O", 0.9351, 0.0141, 0.823], ["O", 0.7697, 0.7844, 0.3577], ["La", 0.9025, 0.5944, 0.5899], ["O", 0.9916, 0.5633, 0.7085], ["O", 0.1158, 0.9526, 0.4734], ["Ti", 0.2358, 0.3136, 0.7062], ["O", 0.2117, 0.6949, 0.4526], ["O", 0.3558, 0.4882, 0.8946], ["O", 0.0315, 0.5603, 0.2904], ["Ti", 0.5888, 0.4818, 0.7556], ["O", 0.7621, 0.0471, 0.6544], ["Ti", 0.8792, 0.0961, 0.7151], ["O", 0.836, 0.1832, 0.4801], ["Ti", 0.505, 0.62, 0.8542], ["O", 0.6864, 0.3692, 0.2936], ["O", 0.2705, 0.1746, 0.6892], ["O", 0.7141, 0.2834, 0.3811], ["O", 0.6879, 0.6291, 0.7116], ["La", 0.4141, 0.873, 0.7172], ["La", 0.0176, 0.1072, 0.45], ["Ti", 0.5395, 0.2581, 0.3379], ["O", 0.3426, 0.5018, 0.2517], ["O", 0.4127, 0.2948, 0.3036], ["Ti", 0.4693, 0.4628, 0.5499], ["O", 0.8014, 0.8106, 0.4649], ["O", 0.6042, 0.5488, 0.8225], ["O", 0.0794, 0.2281, 0.7507], ["O", 0.8725, 0.5941, 0.3488], ["Ti", 0.0623, 0.4558, 0.6763], ["O", 0.1078, 0.4232, 0.8279], ["O", 0.7095, 0.3355, 0.597], ["O", 0.1129, 0.4607, 0.5095], ["O", 0.9859, 0.8215, 0.2707], ["Ti", 0.7696, 0.2666, 0.5269], ["Ti", 0.7993, 0.8101, 0.6869], ["La", 0.7025, 0.9755, 0.835], ["O", 0.4069, 0.5256, 0.3772], ["O", 0.202, 0.7247, 0.7783], ["O", 0.9372, 0.7263, 0.7941], ["Ti", 0.2795, 0.3147, 0.2719], ["O", 0.7294, 0.8113, 0.6215], ["O", 0.6212, 0.776, 0.8855], ["O", 0.3123, 0.4809, 0.5722], ["Ti", 0.7175, 0.1443, 0.42], ["O", 0.1308, 0.9596, 0.7609], ["O", 0.1799, 0.0131, 0.6101], ["H", 0.3669, 0.5505, 0.2179], ["H", 0.322, 0.8684, 0.2549], ["H", 0.2168, 0.9122, 0.2336], ["H", 0.0837, 0.102, 0.2282], ["H", 0.289, 0.5042, 0.914], ["H", 0.1757, 0.0157, 0.8963], ["H", 0.2548, 0.3212, 0.875], ["H", 0.8952, 0.2676, 0.896]]}, "definitions": "The barrier for holes is the channel's valence edge less the insulator's, and that for electrons is the insulator's conduction edge less the channel's. By our own rule, the glass's valence edge passes over one filled level for every 20 anions, which in oxides usually puts it 0.2 to 0.7 eV under the highest, and with nitrogen can put it further. Its conduction edge passes over up to as many empty levels that are spread over fewer than ten atoms.", "run_times": ["r²SCAN and HSE06 on the channel in our DFT code, 2 runs (3 to 12 atoms): 8 to 30 s each on 16 vCPUs (AMD EPYC, Intel Xeon).", "melt, quench and vibrations of the glass with PET-MAD, 6 runs (116 atoms): 938 to 2,749 s each on 4 vCPUs (AMD EPYC, Intel Xeon).", "r²SCAN relaxation of the glass in our DFT code, 6 runs (116 atoms): 180 to 1,814 s each on 16 vCPUs (AMD EPYC, Intel Xeon).", "levels of the glass in our DFT code, once with HSE06 and twice with dielectric-dependent PBE0, 6 runs (116 atoms): 400 to 1,444 s each on 16 vCPUs (AMD EPYC, Intel Xeon).", "melt and quench of the film with PET-MAD, 16 runs (128 atoms): 2,041 to 2,748 s each on 4 vCPUs (AMD EPYC).", "relaxation of the sheet on the film with PET-MAD and D3, 16 runs (164 atoms): 357 to 690 s each on 4 vCPUs (AMD EPYC).", "r²SCAN+rVV10 relaxation of the stack in our DFT code, 15 runs (164 atoms): 71 to 168 s each on 16 vCPUs (AMD EPYC, Intel Xeon).", "r²SCAN+rVV10 relaxation of the stack in our DFT code, with no result as it stopped with an error, 2 runs: 251 to 254 s each on 16 vCPUs (AMD EPYC)."]}